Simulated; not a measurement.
{"formula": "Li2CdNpF8", "space_group": "I-4", "property": "magnetic ground state among collinear orders", "method": {"name": "r²SCAN+U (U = 1 eV on Np)", "program": "dft", "known_error": "Our tests don't give its error for the magnetic order of a compound of Np or Pu, and it can choose the wrong order, or give one to a crystal that really has none."}, "notes": ["The moments are spins alone, and a site's is that within a sphere whose radius is about 0.4 of its atom's shortest bond.", "The values with spin–orbit coupling rest on a further run, with no atom moved and the spins started along c. All the others leave it out. A small change in an actinide's spin doesn't show that the coupling matters little.", "The moments on neptunium are the spins alone, without the orbital moment, which opposes the spin and is usually as large or larger. The real moments on neptunium, and their order, may be quite different, or they may vanish.", "With spin–orbit coupling a gap in r²SCAN+U is usually too narrow, so it needn't be nearer the real one than the gap without."], "caution": "Some of these results are doubtful; see the notes after them.", "structure": {"cell": {"a": 5.184, "c": 10.91}, "sites": [["Li", "2a", 0, 0, 0], ["Li", "2c", 0, 0.5, 0.25], ["Cd", "2b", 0, 0, 0.5], ["Np", "2d", 0, 0.5, 0.75], ["F", "8g", 0.1652, 0.27, 0.9115], ["F", "8g", 0.1709, 0.7738, 0.3329]], "relaxed_in": "r²SCAN+U (U = 1 eV on Np)", "starting_structure": "a calculated one from the Alexandria database"}, "values": {"magnetic_order": "ferromagnetic", "kind_of_order_is_decided_in_this_method": false, "net_moment_μB_per_formula_unit": 3.0, "magnetisation_T": 0.24, "site_moments_μB": {"Np": 2.62}, "with_spin_orbit": {"sizes_of_spin_moments_μB": {"Np": 2.5}, "net_spin_moment_μB_per_formula_unit": 2.87}, "without_it_on_the_same_k_points": {"sizes_of_spin_moments_μB": {"Np": 2.62}, "net_spin_moment_μB_per_formula_unit": 3.0}, "list_of_orders": [{"order": "spins opposed in half of the Np–Np pairs at 5.18 Å and half at 6.57 Å", "energy_meV_per_magnetic_atom": 0.0}, {"order": "parallel spins", "energy_meV_per_magnetic_atom": 0}, {"order": "spins opposed in all of the Np–Np pairs at 5.18 Å and half at 6.57 Å", "energy_meV_per_magnetic_atom": 0.0}, {"order": "spins opposed in none of the Np–Np pairs at 5.18 Å and all at 6.57 Å", "energy_meV_per_magnetic_atom": 0.1}]}, "ground_state": {"method": "r²SCAN+U", "program": "dft", "energy_above_hull_meV_per_atom": 8}, "notes_on_the_results": {"notes": ["By their coarse meshes of k-points, the list's energies can be several meV off.", "The lowest orders that were compared lie within 1 meV per magnetic atom of each other, so in this method the crystal would order only below about 10 K, if at all, unless other pairs of spins couple more strongly.", "The magnetic order is undecided, since the lowest states are too close to rank with confidence. One of them has opposed spins and no net moment, and the values are for another.", "This is the lowest state found from five collinear starts. The list's distances and energies, per Np, are from rougher runs with fewer k-points, on the structure relaxed from parallel spins. With the full k-points, and relaxed only where that promised a gain, the best other state lies within 0.1 meV per Np of it. The list leaves out the state without moments, which lies at +2862.", "The electrons with a U may settle in several states, and this is the lowest that a search found in this cell."]}}